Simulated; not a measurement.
{"formula": "K2Cu2ZrTe4", "space_group": "C222", "property": "band gap", "method": {"name": "HSE06, without phonons or spin–orbit coupling, but for the values that name the coupling", "program": "dft", "known_error": "In our tests on nine compounds of Cu with an early transition metal, HSE06 was usually too wide, by 0.3 eV on average, and in two such oxides of Ag it was within 0.25."}, "notes": ["The change that spin–orbit coupling makes to the gap is from HSE06 made self-consistent with it.", "Coordinates of k are in the reciprocal axes of the conventional cell."], "caution": "The crystal's structure or ground state is in some doubt; see the notes after the results.", "values": {"band_gap_eV": 1.74, "gap_type": "indirect", "valence_top_at": "zone-boundary point k = (0, 0, 0.5)", "conduction_bottom_at": "zone-boundary point k = (0, 1, 0)", "least_direct_gap_eV": 1.9, "least_direct_gap_at": "zone-boundary point k = (0, 0, 0.5)", "band_gap_with_spin_orbit_eV": 1.72, "least_direct_gap_with_spin_orbit_eV": 1.88}, "structure": {"cell": {"a": 6.124, "b": 14.365, "c": 6.12}, "sites": [["K", "4k", 0.25, 0.25, 0.2444], ["Cu", "2a", 0, 0, 0], ["Cu", "2c", 0.5, 0, 0.5], ["Zr", "2b", 0, 0.5, 0], ["Te", "8l", 0.2391, 0.1062, 0.7389]], "relaxed_in": "r²SCAN+rVV10", "starting_structure": "a calculated one, made by putting other elements into a structure from the Materials Project or the Crystallography Open Database and relaxing it with the learned potential PET-OMat"}, "ground_state": {"method": "r²SCAN+rVV10", "program": "dft", "energy_above_hull_meV_per_atom": 14, "band_gap_eV": 1.33, "band_gap_with_spin_orbit_eV": 1.32, "magnetic_order": "none"}, "notes_on_the_results": {"notes": ["The remaining notes are on the crystal's structure and ground state.", "The crystal lies 14 meV per atom above another structure of this formula, one from Alexandria in space group C2/m."]}, "run_times": {"this_property": ["HSE06 single point with band energies, 2 runs (9 atoms): 17 s (3×3×3 k-mesh, bands at 2 k-points) and 32 s (75 k-points, bands at 5 k-points) on 16 vCPUs (AMD EPYC).", "HSE06+SOC single point with band energies (9 atoms, 3×3×3 k-mesh, bands at 2 k-points): 74 s on 32 vCPUs (AMD EPYC).", "Together these used 53 vCPU-minutes."]}}